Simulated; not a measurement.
{"series": "Core levels after adsorption of the methylaluminium chlorides on Si(100)-(2×1), with one OH and one H on each dimer, and every OH on the same side of the row", "what_changes": "the number of Cl", "about": "These values are gathered from the members' own records, and the series may have further members that aren't given here. A pair of members is compared in the methods that have both. The methods disagree on it if two put it in opposite orders, each by more than any stated margin, and it's otherwise too close to tell if one is within that margin. Signs are counted likewise. A percentage is null where the mean size is within the margin. Agreement between methods doesn't show that they're right.", "quantities": [{"quantity": "Al 2p3/2 binding energy from the clean face's vacuum level, in eV", "methods_and_checks": ["Plane-wave PAW DFT in VASP 6.6.1, as the difference of total energies with and without a core hole, corrected on a surface for the hole's periodic images. Each functional takes the same structure, which r²SCAN+rVV10 in our DFT code relaxed, mostly from a learned potential's proposal. Each element's binding energies are tied to one measured line, so the functionals' agreement on their size shows little, and it's their changes between members that test them. The runs have a frozen core, and on our test molecules r²SCAN's 2p shifts of Al, Si, P and S were on average 6 to 7% larger than all-electron PySCF's, by up to 0.6 eV, and some metals' were off by as large a share or more. A small shift whose initial- and final-state parts nearly cancel can be off by a larger one. A member with unlike atoms of an element gives the sort that its note names. Unless the quantity names an element, that atom can be of another element from one member to the next, as the one that binds comes first. Outside metals each face has its own zero, its vacuum level, so a change of binding energy between faces includes that of their potentials, and spectra wouldn't show it as it stands. Members can differ in their site and coverage, and their own records have the known errors."], "members": [{"member": "AlMe3", "note": "2p3/2 of Al in AlMe3, bonded to 3 C, and to O of the surface; its sort is unchecked against measurements", "r²SCAN": 76.79, "HSE06": 76.72, "PBEsol": 76.7}, {"member": "AlMe2Cl", "note": "2p3/2 of Al in AlMe2Cl, bonded to 2 C and Cl, and to O of the surface; its sort is unchecked against measurements", "r²SCAN": 77.85, "HSE06": 77.79, "PBEsol": 77.7}, {"member": "AlMeCl2", "note": "2p3/2 of Al in AlMeCl2, bonded to C and 2 Cl, and to O of the surface; its sort is unchecked against measurements", "r²SCAN": 78.87, "HSE06": 78.83, "PBEsol": 78.66}, {"member": "AlCl3", "note": "2p3/2 of Al in AlCl3, bonded to 3 Cl, and to O of the surface; its sort is unchecked against measurements", "r²SCAN": 79.68, "HSE06": 79.64, "PBEsol": 79.4}], "agreement": {"margin": 0.1, "all methods": {"on_each_member's_sign": {"agree": 4, "disagree": 0}, "on_each_pair's_order": {"agree": 6, "disagree": 0}}, "HSE06 against r²SCAN": {"on_each_member's_sign": {"agree": 4, "disagree": 0}, "on_each_pair's_order": {"agree": 6, "disagree": 0}, "mean_difference": -0.0525, "mean_absolute_difference_as_percent_of_the_mean_size": 0.1, "mean_absolute_difference_in_changes_between_members_as_percent_of_their_mean_size": 1.1}, "PBEsol against r²SCAN": {"on_each_member's_sign": {"agree": 4, "disagree": 0}, "on_each_pair's_order": {"agree": 6, "disagree": 0}, "mean_difference": -0.183, "mean_absolute_difference_as_percent_of_the_mean_size": 0.2, "mean_absolute_difference_in_changes_between_members_as_percent_of_their_mean_size": 6.5}}}, {"quantity": "shift of the named atom's line from the free molecule's, in eV", "methods_and_checks": ["Plane-wave PAW DFT in VASP 6.6.1, as the difference of total energies with and without a core hole, corrected on a surface for the hole's periodic images. Each functional takes the same structure, which r²SCAN+rVV10 in our DFT code relaxed, mostly from a learned potential's proposal. Each element's binding energies are tied to one measured line, so the functionals' agreement on their size shows little, and it's their changes between members that test them. The runs have a frozen core, and on our test molecules r²SCAN's 2p shifts of Al, Si, P and S were on average 6 to 7% larger than all-electron PySCF's, by up to 0.6 eV, and some metals' were off by as large a share or more. A small shift whose initial- and final-state parts nearly cancel can be off by a larger one. A member with unlike atoms of an element gives the sort that its note names. Unless the quantity names an element, that atom can be of another element from one member to the next, as the one that binds comes first. Outside metals each face has its own zero, its vacuum level, so a change of binding energy between faces includes that of their potentials, and spectra wouldn't show it as it stands. Members can differ in their site and coverage, and their own records have the known errors."], "members": [{"member": "AlMe3", "note": "2p3/2 of Al in AlMe3, bonded to 3 C, and to O of the surface; counted from free AlMe3's Al bonded to 3 C; its sort is unchecked against measurements", "r²SCAN": -2.55, "HSE06": -2.58, "PBEsol": -2.62}, {"member": "AlMe2Cl", "note": "2p3/2 of Al in AlMe2Cl, bonded to 2 C and Cl, and to O of the surface; counted from free AlMe2Cl's Al bonded to 2 C and Cl; its sort is unchecked against measurements", "r²SCAN": -2.61, "HSE06": -2.64, "PBEsol": -2.66}, {"member": "AlMeCl2", "note": "2p3/2 of Al in AlMeCl2, bonded to C and 2 Cl, and to O of the surface; counted from free AlMeCl2's Al bonded to C and 2 Cl; its sort is unchecked against measurements", "r²SCAN": -2.67, "HSE06": -2.71, "PBEsol": -2.72}, {"member": "AlCl3", "note": "2p3/2 of Al in AlCl3, bonded to 3 Cl, and to O of the surface; counted from free AlCl3's Al bonded to 3 Cl; its sort is unchecked against measurements", "r²SCAN": -2.96, "HSE06": -3.0, "PBEsol": -3.01}], "agreement": {"margin": 0.1, "all methods": {"on_each_member's_sign": {"agree": 4, "disagree": 0}, "on_each_pair's_order": {"agree": 3, "disagree": 0, "too_close_to_tell": 3}}, "HSE06 against r²SCAN": {"on_each_member's_sign": {"agree": 4, "disagree": 0}, "on_each_pair's_order": {"agree": 4, "disagree": 0, "too_close_to_tell": 2}, "mean_difference": -0.035, "mean_absolute_difference_as_percent_of_the_mean_size": 1.3, "mean_absolute_difference_in_changes_between_members_as_percent_of_their_mean_size": 3.1}, "PBEsol against r²SCAN": {"on_each_member's_sign": {"agree": 4, "disagree": 0}, "on_each_pair's_order": {"agree": 3, "disagree": 0, "too_close_to_tell": 3}, "mean_difference": -0.055, "mean_absolute_difference_as_percent_of_the_mean_size": 2.0, "mean_absolute_difference_in_changes_between_members_as_percent_of_their_mean_size": 4.7}}}, {"quantity": "C 1s binding energy from the clean face's vacuum level, in eV", "methods_and_checks": ["Plane-wave PAW DFT in VASP 6.6.1, as the difference of total energies with and without a core hole, corrected on a surface for the hole's periodic images. Each functional takes the same structure, which r²SCAN+rVV10 in our DFT code relaxed, mostly from a learned potential's proposal. Each element's binding energies are tied to one measured line, so the functionals' agreement on their size shows little, and it's their changes between members that test them. The runs have a frozen core, and on our test molecules r²SCAN's 2p shifts of Al, Si, P and S were on average 6 to 7% larger than all-electron PySCF's, by up to 0.6 eV, and some metals' were off by as large a share or more. A small shift whose initial- and final-state parts nearly cancel can be off by a larger one. A member with unlike atoms of an element gives the sort that its note names. Unless the quantity names an element, that atom can be of another element from one member to the next, as the one that binds comes first. Outside metals each face has its own zero, its vacuum level, so a change of binding energy between faces includes that of their potentials, and spectra wouldn't show it as it stands. Members can differ in their site and coverage, and their own records have the known errors."], "members": [{"member": "AlMe3", "note": "1s of C in AlMe3, bonded to 3 H and Al; its sort is unchecked against measurements", "r²SCAN": 287.17, "HSE06": 287.2, "PBEsol": 287.23}, {"member": "AlMe2Cl", "note": "1s of C in AlMe2Cl, bonded to 3 H and Al; its sort is unchecked against measurements", "r²SCAN": 287.87, "HSE06": 287.9, "PBEsol": 287.95}, {"member": "AlMeCl2", "note": "1s of C in AlMeCl2, bonded to 3 H and Al; its sort is unchecked against measurements", "r²SCAN": 288.23, "HSE06": 288.27, "PBEsol": 288.31}], "agreement": {"margin": 0.1, "all methods": {"on_each_member's_sign": {"agree": 3, "disagree": 0}, "on_each_pair's_order": {"agree": 3, "disagree": 0}}, "HSE06 against r²SCAN": {"on_each_member's_sign": {"agree": 3, "disagree": 0}, "on_each_pair's_order": {"agree": 3, "disagree": 0}, "mean_difference": 0.0333, "mean_absolute_difference_as_percent_of_the_mean_size": 0.0, "mean_absolute_difference_in_changes_between_members_as_percent_of_their_mean_size": 0.9}, "PBEsol against r²SCAN": {"on_each_member's_sign": {"agree": 3, "disagree": 0}, "on_each_pair's_order": {"agree": 3, "disagree": 0}, "mean_difference": 0.0733, "mean_absolute_difference_as_percent_of_the_mean_size": 0.0, "mean_absolute_difference_in_changes_between_members_as_percent_of_their_mean_size": 1.9}}}, {"quantity": "Cl 2p3/2 binding energy from the clean face's vacuum level, in eV", "methods_and_checks": ["Plane-wave PAW DFT in VASP 6.6.1, as the difference of total energies with and without a core hole, corrected on a surface for the hole's periodic images. Each functional takes the same structure, which r²SCAN+rVV10 in our DFT code relaxed, mostly from a learned potential's proposal. Each element's binding energies are tied to one measured line, so the functionals' agreement on their size shows little, and it's their changes between members that test them. The runs have a frozen core, and on our test molecules r²SCAN's 2p shifts of Al, Si, P and S were on average 6 to 7% larger than all-electron PySCF's, by up to 0.6 eV, and some metals' were off by as large a share or more. A small shift whose initial- and final-state parts nearly cancel can be off by a larger one. A member with unlike atoms of an element gives the sort that its note names. Unless the quantity names an element, that atom can be of another element from one member to the next, as the one that binds comes first. Outside metals each face has its own zero, its vacuum level, so a change of binding energy between faces includes that of their potentials, and spectra wouldn't show it as it stands. Members can differ in their site and coverage, and their own records have the known errors."], "members": [{"member": "AlMe2Cl", "note": "2p3/2 of Cl in AlMe2Cl, bonded to Al; its sort is unchecked against measurements", "r²SCAN": 203.17, "HSE06": 203.14, "PBEsol": 203.17}, {"member": "AlMeCl2", "note": "2p3/2 of Cl in AlMeCl2, bonded to Al; its sort is unchecked against measurements", "r²SCAN": 203.28, "HSE06": 203.26, "PBEsol": 203.27}, {"member": "AlCl3", "note": "2p3/2 of Cl in AlCl3, bonded to Al; its sort is unchecked against measurements", "r²SCAN": 203.49, "HSE06": 203.48, "PBEsol": 203.47}], "agreement": {"margin": 0.1, "all methods": {"on_each_member's_sign": {"agree": 3, "disagree": 0}, "on_each_pair's_order": {"agree": 2, "disagree": 0, "too_close_to_tell": 1}}, "HSE06 against r²SCAN": {"on_each_member's_sign": {"agree": 3, "disagree": 0}, "on_each_pair's_order": {"agree": 3, "disagree": 0}, "mean_difference": -0.02, "mean_absolute_difference_as_percent_of_the_mean_size": 0.0, "mean_absolute_difference_in_changes_between_members_as_percent_of_their_mean_size": 6.2}, "PBEsol against r²SCAN": {"on_each_member's_sign": {"agree": 3, "disagree": 0}, "on_each_pair's_order": {"agree": 2, "disagree": 0, "too_close_to_tell": 1}, "mean_difference": -0.01, "mean_absolute_difference_as_percent_of_the_mean_size": 0.0, "mean_absolute_difference_in_changes_between_members_as_percent_of_their_mean_size": 6.3}}}]}